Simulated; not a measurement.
{"formula": "Sn3N4", "space_group": "Fd-3m", "property": "the elastic constants, and the bulk, shear and Young's moduli", "method": {"name": "small strains, starting from the crystal as relaxed in LAK", "program": "VASP 6.6.1", "run_in": "LAK", "as_run": ["VASP strained the relaxed crystal, in LAK."], "in_general": "The cell is strained slightly along each independent direction, its atoms are relaxed, and the elastic constants are read from the stresses, in the ground state's own method and magnetic order. The moduli are Hill's means for a dense polycrystal at 0 K. They say how a perfect crystal gives at first, and nothing of when it yields or breaks. Our DFT code, VASP or ABINIT gives the forces and stresses, and our own scripts fit the constants to them. Outside our DFT code they also relax the atoms, and they correct VASP's stress for its cutoff."}, "notes": ["VASP strained the relaxed crystal, in LAK."], "structure": {"origin_choice": 2, "cell": {"a": 9.128}, "sites": [["Sn", "8a", 0.125, 0.125, 0.125], ["Sn", "16d", 0.5, 0.5, 0.5], ["N", "32e", 0.2592, 0.2592, 0.2592]], "relaxed_in": "LAK", "starting_structure": "a calculated one from the Materials Project"}, "values": {"bulk_modulus_in_GPa": 177, "shear_modulus_in_GPa": 109, "Young's_modulus_in_GPa": 272}, "notes_on_the_results": {"notes": ["Elastic constants in GPa (atoms relaxed under strains of about 1%): C₁₁ = 278, C₁₂ = 127, C₄₄ = 140.", "A polycrystal, by Hill's mean: bulk modulus 177 GPa, shear modulus 109 GPa, Young's modulus 272 GPa, Poisson's ratio 0.24."]}, "run_times": {"this_calculation": ["The learned potential PET-OMat, finite-difference Hessian to precondition DFT's relaxation, 2 runs (14 atoms): 10 s each on 4 vCPUs (AMD EPYC).", "VASP, LAK relaxation in a fixed cell for the elastic constants, 2 runs (14 atoms, 7×7×7 k-mesh, 3 steps): 8.3 to 12 min each on 16 vCPUs.", "Together these used 5.3 vCPU-hours."]}}